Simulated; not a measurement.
{"formula": "Co2Pt", "space_group": "Immm", "property": "orbital make-up of the electronic states", "method": {"name": "r²SCAN, with Löwdin's projections of the states", "program": "our DFT code", "known_error": "In our tests on 61 crystals, our DFT code and VASP agreed within 0.05 eV on a centre and 1 point on a share nine times in ten, but another choice of orbitals often changes a share by 10 to 60% of itself, and typically moves a centre by 0.1 eV, or by 0.3 for an early metal's d and 0.7 for a metal's p."}, "notes": ["Our DFT code projects the states on free atoms' orbitals, made orthogonal by Löwdin's method, and our own script averages over energy, so counts and shares are approximate.", "A shell's centre is the mean energy of the middle 80% of its filled states, over all its element's atoms, and its marks are the means around their 10% and 90% points. Its count includes its share of the bonds, so a formally empty shell has one too.", "Energies are from the Fermi level, and states are counted down to −12 eV. A shell may have gaps between its marks, so its centre is a mean and needn't be a level. Weight in a distant band can pull a mark far out, and the centre too.", "Densities of states are of both spins, and are converged to about 5%, except beside narrow peaks and in dips. Those at the Fermi level are averaged over about 0.1 eV, so beside a steep edge they take in its tail.", "The rest of the states lies in shells that aren't named, such as most elements' outer s, or in no orbital, as between the atoms. Most metals' empty p shells aren't projected on, so their neighbours' counts and shares take in part of that weight.", "These states are calculated without spin–orbit coupling, which would split Pt 5d.", "The remaining notes are on the crystal's structure and ground state.", "r²SCAN puts the magnetic metals Cr, Fe and Co too low in energy beside many of their compounds, so one that has been made can seem unstable, most of all where that element is among its competing phases.", "r²SCAN can give a metal moments that are too large, or that the real one lacks, and can choose the wrong order."], "structure": {"cell": {"a": 2.642, "b": 3.575, "c": 7.951}, "sites": [["Co", "4i", 0, 0, 0.3245], ["Pt", "2a", 0, 0, 0]], "relaxed_in": "r²SCAN", "starting_structure": "a calculated one from the Alexandria database"}, "values": {"filled_shells": {"Co 3d": {"electrons_per_atom": 7.7, "centre_eV": -2.83, "lower_mark_eV": -5.2, "upper_mark_eV": -0.8}, "Pt 5d": {"electrons_per_atom": 9.0, "centre_eV": -4.09, "lower_mark_eV": -6.2, "upper_mark_eV": -1.4}}, "states_at_the_fermi_level_per_eV_per_atom": 0.98, "mean_states_per_eV_per_atom_in_ranges_from_the_fermi_level": {"−1.5 to 0 eV": 1.11, "−0.3 to 0 eV": 0.99, "0 to 0.3 eV": 1.04, "0 to 1.5 eV": 1.06}, "shares_at_the_fermi_level_percent": {"Co 3d": 76, "Pt 5d": 13, "the rest": 11}, "states_at_the_fermi_level_per_eV_per_atom_of_its_element": {"Co 3d": 1.12, "Pt 5d": 0.39}}, "ground_state": {"method": "r²SCAN", "program": "our DFT code", "energy_above_hull_meV_per_atom": 71, "magnetic_order": "ferromagnetic"}, "notes_on_the_results": {"notes": ["Within 1.5 eV of the Fermi level the density of states, per eV and atom and averaged over about 0.1 eV, is highest (1.95) at −1.45 eV. Within 1.5 eV of the Fermi level it is lowest (0.33) at the upper end of that range.", "The remaining notes are on the crystal's structure and ground state.", "Another structure of this formula, one from Alexandria in space group Pnma, lies 31 meV per atom below the crystal."]}, "run_times": {"this_property": ["Our DFT code, r²SCAN single point with density of states (3 atoms, 14×14×14 k-mesh, 26×26×26 k-mesh for the density of states, spin-polarised): 72 s on 16 vCPUs (Intel Xeon)."]}}